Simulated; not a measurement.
{"formula": "Ba5In2As6", "space_group": "Pbam", "property": "orbital make-up of the electronic states", "method": {"name": "r²SCAN+rVV10, with Löwdin's projections of the states", "program": "our DFT code", "known_error": "In our tests on 61 crystals, our DFT code and VASP agreed within 0.05 eV on a centre and 1 point on a share nine times in ten, but another choice of orbitals often changes a share by 10 to 60% of itself, and typically moves a centre by 0.1 eV, or by 0.3 for an early metal's d and 0.7 for a metal's p."}, "notes": ["Our DFT code projects the states on free atoms' orbitals, made orthogonal by Löwdin's method, and our own script averages over energy, so counts and shares are approximate.", "A shell's centre is the mean energy of the middle 80% of its filled states, over all its element's atoms, and its marks are the means around their 10% and 90% points. Its count includes its share of the bonds, so a formally empty shell has one too.", "Energies are from the valence-band top, and states are counted down to −17 eV. A shell may have gaps between its marks, so its centre is a mean and needn't be a level. Weight in a distant band can pull a mark far out, and the centre too.", "The shares of the highest filled and the lowest empty state are means over any states that are degenerate with them. Those within 0.3 eV can differ, since a flatter band nearby can outweigh that state.", "The rest of the states lies in shells that aren't named, such as most elements' outer s, or in no orbital, as between the atoms. Most metals' empty p shells aren't projected on, so their neighbours' counts and shares take in part of that weight.", "The empty d shell of Ba is projected on for the shares, and not for the counts.", "The d shell of Ba is wide enough to take in part of the neighbours' states, so its weight in the filled states can be too high.", "These states are calculated without spin–orbit coupling, which would split Ba 5p and In 5p."], "caution": "The crystal's structure or ground state is in some doubt; see the notes after the results.", "structure": {"cell": {"a": 12.726, "b": 14.512, "c": 4.514}, "sites": [["Ba", "2a", 0, 0, 0], ["Ba", "4g", 0.084, 0.2558, 0], ["Ba", "4g", 0.1748, 0.5134, 0], ["In", "4h", 0.1755, 0.7123, 0.5], ["As", "4g", 0.1624, 0.8146, 0], ["As", "4h", 0.0107, 0.4143, 0.5], ["As", "4h", 0.1575, 0.1012, 0.5]], "relaxed_in": "r²SCAN+rVV10", "starting_structure": "a calculated one from the Alexandria database"}, "values": {"filled_shells": {"Ba 5p": {"electrons_per_atom": 6.0, "centre_eV": -13.38, "lower_mark_eV": -13.8, "upper_mark_eV": -12.5}, "In 5s": {"electrons_per_atom": 1.1, "centre_eV": -5.94, "lower_mark_eV": -10.5, "upper_mark_eV": -4.3}, "In 5p": {"electrons_per_atom": 1.9, "centre_eV": null, "lower_mark_eV": null, "upper_mark_eV": -1.5}, "As 4s": {"electrons_per_atom": 1.7, "centre_eV": -9.95, "lower_mark_eV": -12.1, "upper_mark_eV": -7.5}, "As 4p": {"electrons_per_atom": 4.4, "centre_eV": -1.81, "lower_mark_eV": -4.5, "upper_mark_eV": -0.7}}, "shares_within_0.3_eV_of_the_valence_band_top_percent": {"As 4p": 80, "Ba 5d": 16, "the rest": 3}, "shares_within_0.3_eV_of_the_conduction_band_bottom_percent": {"Ba 5d": 33, "As 4p": 32, "In 5s": 12, "As 4s": 8, "In 5p": 7, "the rest": 7}, "shares_of_the_highest_filled_state_percent": {"As 4p": 87, "Ba 5d": 10, "the rest": 3}, "shares_of_the_lowest_empty_state_percent": {"Ba 5d": 35, "As 4p": 26, "In 5s": 12, "As 4s": 10, "In 5p": 8, "the rest": 9}}, "ground_state": {"method": "r²SCAN+rVV10", "program": "our DFT code", "energy_above_hull_meV_per_atom": 4, "magnetic_order": "none"}, "notes_on_the_results": {"notes": ["Part of In 5p lies far down, among the s bands, which pull its lower mark down to −11.2 eV, and can pull its centre too, which comes out at −4.13 eV, so neither is given as a value.", "The highest energy at which Ba 5p holds most of the states is −12.94 eV, and the next band begins 1.45 eV above that.", "The remaining notes are on the crystal's structure and ground state.", "In r²SCAN+rVV10, a gap as narrow as this crystal's is often half the real one, or less."]}, "run_times": {"this_property": ["Our DFT code, r²SCAN+rVV10 single point with density of states, 2 runs (26 atoms, 63 k-points, 240-point k-mesh for the density of states): 2.5 to 2.6 min each on 16 vCPUs (Intel Xeon).", "Of these, the runs added for the analysis of the shells used 42 vCPU-minutes.", "Of these, the runs added for the analysis of the band edges used 39 vCPU-minutes."]}}